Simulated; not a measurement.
{"formula": "PbMnCl6", "space_group": "C2/c", "property": "band gap", "method": {"name": "HSE06, without phonons or spin–orbit coupling, but for the values that name the coupling", "program": "dft", "known_error": "In our tests on 44 magnetic insulators of 3d metals, HSE06 missed the measured gap, mostly an edge of absorption, by 0.7 eV on average, and was usually too wide."}, "notes": ["The least direct gap is taken within one spin.", "HSE06's band edges were sought on its k-mesh, at points where the ground state's bands lie at or near their edges, and where its own levels pointed to a narrower gap. So a place that symmetry doesn't fix is usually taken from those bands, and is only rough.", "That is with the moments along c, and is only an estimate, since a magnet's band edges may be other states in the two methods.", "Coordinates of k are in the reciprocal axes of the conventional cell.", "The remaining notes are on the crystal's structure and ground state.", "r²SCAN+U+rVV10 can choose the wrong magnetic order, or give one to a crystal that really has none."], "values": {"band_gap_eV": 1.94, "gap_type": "indirect", "valence_top_at": "near k = (0.28, 0, −0.36)", "conduction_bottom_at": "zone-boundary point k = (1, 0, 0)", "least_direct_gap_eV": 2.01, "least_direct_gap_at": "Γ", "band_gap_with_spin_orbit_eV": 1.94, "sizes_of_the_largest_moments_within_atomic_spheres_μB": {"Mn": 3.15}}, "structure": {"cell": {"a": 9.277, "b": 8.373, "c": 10.065, "beta": 92.57}, "sites": [["Pb", "4e", 0, 0.5499, 0.25], ["Mn", "4c", 0.25, 0.25, 0], ["Cl", "8f", 0.0201, 0.1837, 0.9296], ["Cl", "8f", 0.188, 0.5141, 0.0031], ["Cl", "8f", 0.1933, 0.2196, 0.2175]], "relaxed_in": "r²SCAN+U+rVV10 (U = 1.7 eV on Mn)", "starting_structure": "a guess, made by putting other elements into another crystal's structure, and relaxing or resizing it with learned potentials"}, "ground_state": {"method": "r²SCAN+U+rVV10", "program": "dft", "energy_above_hull_meV_per_atom": 15, "band_gap_eV": 1.13, "band_gap_with_spin_orbit_eV": 1.13, "magnetic_order": "ferromagnetic"}, "notes_on_the_results": {"notes": ["Both edges belong to the majority spin.", "Spin–orbit coupling doesn't change the gap in r²SCAN+U+rVV10 on this structure, and so is taken not to change HSE06's."]}, "run_times": {"this_property": ["HSE06 single point with band energies (16 atoms, 18 k-points, bands at 7 k-points, spin-polarised): 68 s on 16 vCPUs (AMD EPYC)."]}}